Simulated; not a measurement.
{"formula": "Hf3TaV8", "space_group": "P3m1", "property": "orbital make-up of the electronic states", "method": {"name": "r²SCAN, with Löwdin's projections of the states", "program": "our DFT code", "known_error": "In our tests on 61 crystals, our DFT code and VASP agreed within 0.05 eV on a centre and 1 point on a share nine times in ten, but another choice of orbitals often changes a share by 10 to 60% of itself, and typically moves a centre by 0.1 eV, or by 0.3 for an early metal's d and 0.7 for a metal's p."}, "notes": ["Our DFT code projects the states on free atoms' orbitals, made orthogonal by Löwdin's method, and our own script averages over energy, so counts and shares are approximate.", "A shell's centre is the mean energy of the middle 80% of its filled states, over all its element's atoms, and its marks are the means around their 10% and 90% points. Its count includes its share of the bonds, so a formally empty shell has one too.", "Energies are from the Fermi level, and states are counted down to −17 eV. A shell may have gaps between its marks, so its centre is a mean and needn't be a level. Weight in a distant band can pull a mark far out, and the centre too.", "Densities of states are of both spins, and are converged to about 5%, except beside narrow peaks and in dips. Those at the Fermi level are averaged over about 0.1 eV, so beside a steep edge they take in its tail.", "The rest of the states lies in shells that aren't named, such as most elements' outer s, or in no orbital, as between the atoms. Most metals' empty p shells aren't projected on, so their neighbours' counts and shares take in part of that weight.", "These states are calculated without spin–orbit coupling, which would split Hf 5d and Ta 5d.", "The remaining notes are on the crystal's structure and ground state.", "r²SCAN can give a metal moments that are too large, or that the real one lacks, and can choose the wrong order."], "caution": "The crystal's structure or ground state is in some doubt; see the notes after the results.", "structure": {"cell": {"a": 5.168, "c": 8.292}, "sites": [["Hf", "1a", 0, 0, 0], ["Hf", "1a", 0, 0, 0.3825], ["Hf", "1b", "1/3", "2/3", 0.5098], ["Ta", "1b", "1/3", "2/3", 0.8793], ["V", "1c", "2/3", "1/3", 0.4389], ["V", "1c", "2/3", "1/3", 0.9453], ["V", "3d", 0.4949, 0.5051, 0.1877], ["V", "3d", 0.8351, 0.1649, 0.6965]], "relaxed_in": "r²SCAN", "starting_structure": "a calculated one from the Alexandria database"}, "values": {"filled_shells": {"Hf 5d": {"electrons_per_atom": 3.1, "centre_eV": -1.31, "lower_mark_eV": -3.2, "upper_mark_eV": -0.2}, "Ta 5d": {"electrons_per_atom": 4.0, "centre_eV": -1.37, "lower_mark_eV": -3.1, "upper_mark_eV": -0.3}, "V 3d": {"electrons_per_atom": 4.0, "centre_eV": -1.18, "lower_mark_eV": -2.9, "upper_mark_eV": -0.3}}, "states_at_the_fermi_level_per_eV_per_atom": 1.25, "mean_states_per_eV_per_atom_in_ranges_from_the_fermi_level": {"−1.5 to 0 eV": 1.87, "−0.3 to 0 eV": 1.77, "0 to 0.3 eV": 1.1, "0 to 1.5 eV": 0.78}, "shares_at_the_fermi_level_percent": {"V 3d": 58, "Hf 5d": 22, "Ta 5d": 5, "the rest": 15}, "states_at_the_fermi_level_per_eV_per_atom_of_its_element": {"Hf 5d": 1.09, "Ta 5d": 0.73, "V 3d": 1.1}}, "ground_state": {"method": "r²SCAN", "program": "our DFT code", "energy_above_hull_meV_per_atom": 32, "magnetic_order": "ferromagnetic", "kind_of_order_is_decided_in_this_method": false}, "notes_on_the_results": {"notes": ["Within 1.5 eV of the Fermi level the density of states, per eV and atom and averaged over about 0.1 eV, is highest (2.34) at −0.50 eV. It stays above half of that from −1.53 to +0.08 eV, which reaches beyond those 1.5 eV. Within 1.5 eV of the Fermi level it is lowest (0.54) at +0.80 eV.", "The remaining notes are on the crystal's structure and ground state.", "The magnetic order is undecided, since the lowest states are too close to rank with confidence."]}, "run_times": {"this_property": ["Our DFT code, r²SCAN single point with density of states (12 atoms, 320 k-points, 1,800-point k-mesh for the density of states, spin-polarised): 2.7 min on 16 vCPUs (AMD EPYC)."]}}